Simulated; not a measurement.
{"material": "amorphous SiO₂/largely crystalline HfO₂ with an oxide layer of 50% Pr and 50% Zr", "family": "dipole layers between amorphous silica and largely crystalline hafnia", "design": {"dopant": "Zr", "codopant": "Pr", "share": 50}, "added_cations_1e14_per_cm2": {"Pr": 3.63, "Zr": 3.63}, "method": "Learned potentials made this structure. NEP89 quenched the two films, and PET-MAD relaxed them, and then, with every mass set to 25 u, melted the middle of the stack at 5000 K, held it at 3200 K for 4.5 ps, cooled it to 1400 K in 9 ps and then to 100 K, and relaxed it. r²SCAN in our DFT code at 500 eV (PAW, Γ point, dipole correction) then relaxed it for up to 12 steps, towards 0.12 eV/Å. Atoms tagged 0 stayed where the potentials put them, and those tagged 2 moved as one body. The undoped stacks' and crystalline oxides' values were calculated beforehand in our DFT code, with the same PAW files. A threshold shift is the vacuum step of a blank, which is the same stack with a layer of HfO₂, less this stack's. The learned potential is poor for open 4f shells, so it melted La in place of Pr, and only the DFT relaxation tells the two apart. There Pr is trivalent, with its 4f electrons held in the core, so their levels are left out of the gap.", "check_against_measurements": "This method missed its check: for six elements, differences between mean shifts were 0.32 V off, where 0.25 was allowed and predicting no change gives 0.44. That supports a large change's direction, and not its size. The other quantities are unchecked. No measured shift was compared for Pr. No measured shift was compared for Zr.", "limits": "There is no silicon channel, gate metal or fixed charge, and the layer was put at the interface by hand. The potentials have no explicit long-range electrostatics. PET-MAD's energies favour large dipoles more than r²SCAN's do, so it probably exaggerates differences between layers. The slab's free faces can set its gap. The melt's height is fixed by an assumed volume for each oxide, which the added thickness mostly repeats.", "note": "This is one small glass. Its step scatters from glass to glass by 0.6 to 1.2 V, depending on the layer, so only the mean of many is a prediction. A state's shares are as our DFT code divides it among the atoms, and another division would give other shares.", "caution": "Some of these results are doubtful; see the notes after them.", "zero_of_the_shifts": "The blank only adds HfO₂ to HfO₂, which should shift nothing, yet its vacuum step lies 0.26 ± 0.05 V from that of the stack with no layer, for an unknown cause. So the zero of these shifts is unsure by about that much, and those from the blank were mostly more negative than the measured ones.", "threshold_shift_of_all_cells_V": {"mean": -0.477, "standard_error": 0.066, "cells": 127, "mean_from_the_stack_with_no_layer": -0.214}, "r2SCAN": {"vacuum_step_hafnia_less_silica_eV": -0.677, "slab_gap_eV": 4.258, "highest_filled_state_shares": {"O": 0.95, "Si": 0.0, "Hf": 0.05, "Zr": 0.0, "Pr": 0.0}, "lowest_empty_state_shares": {"O": 0.4, "Si": 0.03, "Hf": 0.25, "Zr": 0.25, "Pr": 0.07}, "threshold_shift_V": -0.274, "largest_force_left_eV_per_angstrom": 0.082, "dopants": {"Pr": {"effective_coordination_number": 5.81, "oxygen_bond_angstrom": 2.444, "share_of_its_oxygens_on_Si": 0.54, "share_of_its_oxygens_on_Hf": 0.62}, "Zr": {"effective_coordination_number": 4.84, "oxygen_bond_angstrom": 2.064, "share_of_its_oxygens_on_Si": 0.21, "share_of_its_oxygens_on_Hf": 0.79}}, "Si_O_Si_bridges": 40, "oxygens_on_one_Si": 16, "O_O_bonds": 0}, "structure_from_the_learned_potentials": {"cell_angstrom": [10.5, 10.5, 29.0], "elements": "O O O O Si O O Si O O O Si O O Si O O Si O O O O O O O O O O Si O Si O Si O O Si O Si O O O O Si O Si O O Si O O Si Si Si O O Si O O O O O Si Si O Si Si O Si Si Si O O O O O O O O O O Hf Hf Hf Hf Hf O Hf O O Hf Hf O O O O O O O O Hf O O O Hf Hf O Hf O O Hf Hf O Hf O O Hf O O O O O O Hf O O Hf Hf Hf O O Hf Hf Hf O Hf O O O O O O O O O O Zr O O O Zr Pr Zr O O Pr O O Pr O O O O Pr O Zr O", "tags": "0100001010110000100011001011011001110111011010101010100011111110001101102121212122212111221212222211221212211112222121111221121121112222111112211111111111111111111111", "positions_angstrom": [[1.927, 1.31, 7.51], [0.832, 9.26, 11.92], [3.949, 4.829, 5.739], [0.362, 1.265, 5.389], [1.901, 1.433, 5.877], [4.692, 8.739, 5.255], [5.31, 6.934, 11.455], [2.369, 4.428, 5.869], [8.085, 0.244, 17.83], [0.579, 6.617, 7.313], [10.204, 9.993, 16.254], [2.594, 5.531, 14.92], [9.398, 4.539, 7.09], [5.057, 4.369, 7.94], [8.849, 8.543, 5.935], [2.846, 0.21, 5.363], [0.383, 4.095, 11.675], [0.757, 1.27, 8.627], [10.086, 7.746, 5.213], [2.122, 8.178, 5.734], [8.146, 0.87, 13.876], [7.444, 3.502, 15.113], [7.41, 8.107, 5.302], [7.438, 3.297, 8.315], [5.455, 3.234, 10.23], [5.612, 6.641, 6.548], [4.736, 7.778, 9.16], [1.063, 0.176, 9.772], [5.364, 5.053, 6.509], [4.523, 3.715, 12.73], [4.237, 3.079, 11.318], [6.166, 9.104, 7.373], [8.04, 3.655, 6.838], [2.772, 3.577, 10.689], [0.603, 5.099, 9.425], [8.719, 7.992, 9.178], [9.86, 1.13, 7.822], [7.956, 8.185, 13.71], [4.21, 1.39, 11.452], [0.627, 2.617, 9.471], [2.357, 2.89, 5.315], [7.156, 8.09, 9.688], [5.946, 7.039, 9.952], [6.804, 4.389, 6.028], [1.21, 3.85, 10.284], [1.598, 4.3, 7.324], [5.063, 9.551, 11.97], [5.981, 8.136, 6.065], [6.896, 0.843, 11.464], [1.528, 5.65, 5.114], [5.429, 0.35, 11.042], [9.491, 1.085, 6.235], [6.172, 4.071, 9.063], [8.904, 10.156, 5.783], [3.611, 9.394, 7.561], [0.962, 7.053, 5.796], [2.087, 4.052, 15.481], [9.544, 0.675, 11.546], [9.208, 6.707, 10.073], [9.488, 9.246, 9.802], [6.512, 5.584, 9.558], [8.178, 0.349, 12.37], [5.125, 8.046, 12.625], [8.875, 8.168, 7.509], [4.966, 9.235, 8.452], [0.256, 5.11, 7.828], [3.782, 8.087, 13.49], [9.012, 3.581, 15.361], [3.306, 9.262, 5.961], [10.471, 10.021, 10.808], [5.236, 10.44, 9.494], [8.444, 2.309, 6.015], [2.558, 6.605, 23.824], [2.59, 2.779, 20.024], [2.554, 1.356, 23.827], [1.821, 6.828, 15.58], [6.056, 9.045, 23.882], [9.465, 0.224, 20.17], [4.303, 1.395, 21.872], [2.516, 9.784, 15.299], [9.557, 5.234, 22.352], [4.307, 2.648, 23.456], [0.808, 7.897, 23.454], [1.205, 3.61, 13.558], [7.805, 7.898, 23.454], [7.825, 5.423, 18.432], [0.83, 6.87, 19.771], [0.93, 2.976, 18.108], [7.806, 1.398, 21.872], [0.807, 2.647, 23.455], [9.526, 4.194, 18.53], [2.557, 9.045, 23.886], [0.828, 8.243, 18.134], [0.808, 4.119, 22.066], [0.802, 1.396, 21.87], [2.557, 3.796, 23.884], [9.555, 6.602, 23.824], [7.804, 6.647, 21.869], [3.635, 0.476, 18.002], [2.599, 4.205, 18.583], [6.055, 6.604, 23.824], [9.557, 3.793, 23.877], [2.53, 5.468, 20.18], [2.559, 10.484, 22.357], [8.588, 0.397, 15.816], [6.056, 1.355, 23.827], [6.056, 5.234, 22.353], [4.126, 5.971, 15.161], [6.027, 5.548, 20.243], [7.891, 6.885, 19.755], [4.314, 1.504, 19.654], [7.806, 9.37, 22.066], [6.056, 10.484, 22.357], [9.557, 9.042, 23.878], [6.057, 3.796, 23.881], [7.711, 1.494, 19.668], [4.304, 6.645, 21.867], [1.702, 1.708, 13.837], [4.301, 5.475, 18.247], [9.676, 2.13, 15.818], [0.872, 0.292, 18.37], [4.306, 4.118, 22.067], [4.306, 7.896, 23.454], [4.309, 3.031, 18.155], [3.724, 8.063, 17.73], [7.807, 2.648, 23.455], [3.601, 8.138, 15.671], [9.689, 9.517, 18.518], [4.306, 9.368, 22.068], [9.586, 8.054, 20.026], [0.834, 1.712, 19.824], [2.514, 9.452, 18.651], [9.558, 10.483, 22.355], [0.81, 9.37, 22.068], [2.557, 5.233, 22.354], [7.806, 4.12, 22.065], [6.182, 7.781, 18.99], [8.563, 7.94, 17.747], [6.039, 2.789, 20.038], [5.378, 8.958, 15.767], [2.59, 0.222, 20.291], [9.557, 1.351, 23.827], [0.806, 6.644, 21.87], [6.806, 6.316, 15.968], [0.79, 5.543, 18.226], [6.644, 7.936, 16.874], [2.615, 8.0, 20.071], [9.854, 4.092, 14.03], [9.562, 2.716, 19.927], [6.068, 4.171, 18.634], [10.098, 6.95, 16.177], [9.349, 5.716, 11.857], [9.621, 5.487, 20.201], [8.111, 9.214, 12.478], [6.117, 4.975, 14.003], [9.069, 7.004, 13.537], [7.743, 2.952, 18.175], [1.56, 1.312, 16.253], [2.103, 5.374, 13.374], [7.715, 4.977, 12.11], [6.041, 0.305, 20.12], [6.424, 7.625, 13.525], [2.567, 10.194, 12.98], [9.495, 4.662, 16.48], [4.355, 6.902, 19.619], [8.082, 8.827, 15.203]]}, "structure_after_r2SCAN": {"cell_angstrom": [10.5, 10.5, 29.0], "elements": "O O O O Si O O Si O O O Si O O Si O O Si O O O O O O O O O O Si O Si O Si O O Si O Si O O O O Si O Si O O Si O O Si Si Si O O Si O O O O O Si Si O Si Si O Si Si Si O O O O O O O O O O Hf Hf Hf Hf Hf O Hf O O Hf Hf O O O O O O O O Hf O O O Hf Hf O Hf O O Hf Hf O Hf O O Hf O O O O O O Hf O O Hf Hf Hf O O Hf Hf Hf O Hf O O O O O O O O O O Zr O O O Zr Pr Zr O O Pr O O Pr O O O O Pr O Zr O", "tags": "0100001010110000100011001011011001110111011010101010100011111110001101102121212122212111221212222211221212211112222121111221121121112222111112211111111111111111111111", "positions_angstrom": [[1.927, 1.31, 7.51], [0.806, 9.335, 11.945], [3.949, 4.829, 5.739], [0.362, 1.265, 5.389], [1.901, 1.433, 5.877], [4.692, 8.739, 5.255], [5.322, 6.936, 11.436], [2.369, 4.428, 5.869], [8.143, 0.417, 17.622], [0.579, 6.617, 7.313], [10.28, 10.201, 16.05], [2.658, 5.653, 14.763], [9.398, 4.539, 7.09], [5.057, 4.369, 7.94], [8.849, 8.543, 5.935], [2.846, 0.21, 5.363], [0.406, 4.093, 11.624], [0.757, 1.27, 8.627], [10.086, 7.746, 5.213], [2.122, 8.178, 5.734], [8.162, 1.034, 13.708], [7.497, 3.614, 14.941], [7.41, 8.107, 5.302], [7.438, 3.297, 8.315], [5.476, 3.266, 10.23], [5.612, 6.641, 6.548], [4.757, 7.794, 9.174], [1.106, 0.171, 9.749], [5.364, 5.053, 6.509], [4.539, 3.756, 12.716], [4.255, 3.116, 11.309], [6.166, 9.104, 7.373], [8.04, 3.655, 6.838], [2.801, 3.592, 10.656], [0.649, 5.116, 9.407], [8.752, 7.992, 9.181], [9.86, 1.13, 7.822], [8.009, 8.32, 13.597], [4.226, 1.426, 11.426], [0.639, 2.627, 9.452], [2.357, 2.89, 5.315], [7.188, 8.104, 9.697], [5.982, 7.05, 9.944], [6.804, 4.389, 6.028], [1.239, 3.858, 10.25], [1.598, 4.3, 7.324], [5.121, 9.608, 11.874], [5.981, 8.136, 6.065], [6.92, 0.944, 11.32], [1.528, 5.65, 5.114], [5.453, 0.417, 10.962], [9.491, 1.085, 6.235], [6.185, 4.087, 9.054], [8.904, 10.156, 5.783], [3.611, 9.394, 7.561], [0.962, 7.053, 5.796], [2.139, 4.196, 15.384], [9.569, 0.777, 11.4], [9.256, 6.708, 10.051], [9.526, 9.255, 9.778], [6.539, 5.605, 9.51], [8.205, 0.468, 12.226], [5.162, 8.117, 12.543], [8.875, 8.168, 7.509], [4.966, 9.235, 8.452], [0.256, 5.11, 7.828], [3.798, 8.181, 13.366], [9.056, 3.768, 15.175], [3.306, 9.262, 5.961], [10.487, 10.053, 10.782], [5.218, 10.495, 9.426], [8.444, 2.309, 6.015], [2.607, 6.799, 23.609], [2.648, 2.978, 19.813], [2.603, 1.55, 23.612], [1.88, 6.958, 15.386], [6.105, 9.239, 23.667], [9.499, 0.412, 19.963], [4.352, 1.589, 21.657], [2.575, 9.909, 15.174], [9.606, 5.428, 22.137], [4.356, 2.842, 23.241], [0.856, 8.091, 23.239], [1.241, 3.706, 13.49], [7.854, 8.092, 23.239], [7.874, 5.589, 18.25], [0.878, 7.052, 19.564], [0.989, 3.142, 17.904], [7.854, 1.592, 21.656], [0.856, 2.841, 23.24], [9.575, 4.369, 18.348], [2.606, 9.24, 23.671], [0.874, 8.421, 17.92], [0.857, 4.313, 21.851], [0.851, 1.59, 21.655], [2.606, 3.991, 23.669], [9.604, 6.796, 23.609], [7.853, 6.841, 21.654], [3.614, 0.683, 17.763], [2.657, 4.381, 18.359], [6.104, 6.798, 23.609], [9.606, 3.987, 23.662], [2.578, 5.663, 19.943], [2.608, 10.678, 22.142], [8.669, 0.602, 15.63], [6.105, 1.549, 23.612], [6.105, 5.428, 22.138], [4.188, 6.08, 15.009], [6.07, 5.744, 20.032], [7.942, 7.066, 19.552], [4.356, 1.698, 19.43], [7.855, 9.565, 21.851], [6.105, 10.678, 22.142], [9.606, 9.236, 23.662], [6.106, 3.99, 23.666], [7.758, 1.673, 19.456], [4.353, 6.839, 21.652], [1.806, 1.827, 13.696], [4.36, 5.652, 18.036], [9.798, 2.334, 15.554], [0.907, 0.456, 18.193], [4.355, 4.312, 21.852], [4.355, 8.09, 23.239], [4.361, 3.207, 17.94], [3.759, 8.229, 17.572], [7.856, 2.842, 23.24], [3.641, 8.27, 15.53], [9.73, 9.696, 18.329], [4.355, 9.563, 21.852], [9.642, 8.25, 19.837], [0.89, 1.902, 19.618], [2.544, 9.627, 18.464], [9.607, 10.678, 22.14], [0.859, 9.564, 21.853], [2.606, 5.427, 22.139], [7.855, 4.314, 21.85], [6.234, 7.956, 18.77], [8.629, 8.094, 17.571], [6.086, 2.977, 19.828], [5.417, 9.077, 15.583], [2.651, 0.418, 20.076], [9.606, 1.546, 23.612], [0.854, 6.839, 21.655], [6.893, 6.451, 15.797], [0.807, 5.733, 18.004], [6.725, 8.089, 16.674], [2.65, 8.198, 19.892], [9.88, 4.361, 13.861], [9.62, 2.905, 19.738], [6.123, 4.356, 18.429], [10.163, 7.092, 16.032], [9.398, 5.741, 11.882], [9.676, 5.681, 19.995], [8.152, 9.337, 12.355], [6.147, 5.1, 13.883], [9.128, 7.14, 13.473], [7.805, 3.116, 17.97], [1.657, 1.447, 16.112], [2.165, 5.443, 13.223], [7.717, 5.093, 12.059], [6.079, 0.492, 19.893], [6.485, 7.732, 13.415], [2.613, 10.288, 12.864], [9.517, 4.836, 16.303], [4.393, 7.078, 19.411], [8.127, 9.013, 15.064]]}, "notes_on_the_results": {"known_limit": "Where our DFT code holds a lanthanide's 4f shell in the core, it uses pslibrary's PAW files with an added f projector. That projector was set by agreement with VASP, so a repeat in VASP isn't wholly independent. "}, "run_times": ["melt and quench of 2 cells with the learned potential PET-MAD, 64 runs (166 atoms): 2,256 to 5,454 s each on 4 vCPUs (AMD EPYC, Intel Xeon).", "r²SCAN relaxation in our DFT code, 128 runs (166 atoms): 138 to 1,035 s each on 16 vCPUs (AMD EPYC, Intel Xeon).", "HSE06 single point in our DFT code, 4 runs (166 atoms): 427 to 1,024 s each on 16 vCPUs (AMD EPYC, Intel Xeon)."]}